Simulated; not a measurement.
{"material": "ScAu on diamond(110)", "family": "contacts to diamond", "design": {"semiconductor": "diamond", "face": "(110)", "contact": "ScAu", "termination": null}, "name": "ScAu on diamond(110)", "semiconductor": "diamond", "semiconductor_face": "(110)", "contact": "ScAu", "contact_structure": "relaxed from COD 1510291", "contact_space_group": "Pm-3m", "spin": "none, so any magnetic order is left out", "terminating_element": null, "segregated_element": null, "method": "Periodic cells of alternating semiconductor and contact, each with two interfaces and its own orientation of the contact, which takes the strain. The learned potential PET-MAD chose each cell's endings and arrangement. Our DFT code then relaxed all but the semiconductor's middle in r²SCAN (PAW, 480 eV). A barrier joins r²SCAN's Fermi level to the bulk's HSE06 band edges through the electrostatic potential in that middle, with spin–orbit coupling in the valence edge. It and the interface energy are means of the cell's two interfaces. The interface energy is against the bulk semiconductor and the strained contact, whose strain energy is the learned potential's, at the chemical potentials given, which are in the middle of any range that is left free, and against the pure element for any added atoms. That with no reservoir has each cell at the potentials that favour it least, of those that the two crystals allow. A relaxation has settled once its forces are under 0.12 eV/Å and the next step promises under 0.03 eV, or once they are under 0.35 eV/Å and two steps have gained under 0.03 eV.", "check_against_measurements": {"summary": "This method failed its comparison with measurements on such contacts. Against published hole barriers of 38 contacts on bare or terminated diamond, it was 0.62 eV off (root mean square), and 0.31 eV too high on average. The difference between two contacts or terminations was 0.66 eV off, which ties with the 0.67 eV of predicting none. Compounds and interface energies are unchecked. That comparison came before terminated faces were made to keep their order, and a rerun of most of those cases was no better. The calculated gap is 5.30 eV, against a measured 5.47 (as quoted by Baumann and Nemanich, Journal of Applied Physics 83, 2072, 1998). So these values are this method's, and aren't known to be a real contact's.", "properties": {}}, "notes": ["every interface is clean and at 0 K; the search lets the outer 3 to 4 Å of each crystal mix, which for a reactive metal can take up most or all of the contact, as that may be only 11 Å thick", "the search is short and can miss the lowest arrangement, and the barriers have no image lowering or band bending", "the k-mesh is shifted to leave out the zone's centre, so states at a band's very edge aren't sampled; a negative barrier means that the Fermi level lies in the band, and its size is rough", "VASP supplied the band edges' small steps from the k-mesh to the true extrema, and the spin–orbit shift"], "electron_barrier_eV": 4.32, "hole_barrier_eV": 0.97, "hse06_band_gap_eV": 5.3, "interface_energy_J_per_m2": 3.14, "interface_energy_with_no_reservoir_J_per_m2": 3.76, "values_are": "means over the cells", "cells_without_a_result": 0, "barrier_standard_error_eV": 0.1, "barrier_standard_error_is": "from the 0.14 eV by which such a contact's cells usually scatter", "chemical_potentials_against_the_elements_eV": {"C": 0.0, "Sc": -0.88, "Au": -0.88}, "cells": [{"contact_face": "(100)", "contact_strains_percent": [-0.2, -5.9], "area_angstrom2": 53.8, "formula": "C144Au20Sc25", "electron_barrier_eV": 4.32, "hole_barrier_eV": 0.98, "interface_energy_J_per_m2": 3.0, "k_mesh": [4, 4, 1], "largest_force_eV_per_angstrom": 0.343, "relaxation_settled": true, "thickest_mixed_layer_angstrom": 0.0, "contact_atoms": 45, "contact_atoms_over_3.6_angstrom_from_the_semiconductors": 35, "structure_from_the_learned_potential": {"lattice_angstrom": [[0.0, 7.121, 0.0], [-7.553, 0.0, 0.0], [1.772, -2.465, 31.669]], "species": ["Au", "Au", "Au", "Au", "Au", "Sc", "Sc", "Sc", "Sc", "Sc", "C", "C", "C", "C", "C", "C", "C", "C", "C", "C", "C", "C", "C", "C", "C", "C", "C", "C", "C", "C", "C", "C", "C", "C", "C", "C", "C", "C", "C", "C", "C", "C", "C", "C", "C", "C", "C", "C", "C", "C", "C", "C", "C", "C", "C", "C", "C", "C", "C", "C", "C", "C", "C", "C", "C", "C", "C", "C", "C", "C", "C", "C", "C", "C", "C", "C", "C", "C", "C", "C", "C", "C", "C", "C", "C", "C", "C", "C", "C", "C", "C", "C", "C", "C", "C", "C", "C", "C", "C", "C", "C", "C", "C", "C", "C", "C", "C", "C", "C", "C", "C", "C", "C", "C", "C", "C", "C", "C", "C", "C", "C", "C", "C", "C", "C", "C", "C", "C", "C", "C", "C", "C", "C", "C", "C", "C", "C", "C", "C", "C", "C", "C", "C", "C", "C", "C", "C", "C", "C", "C", "C", "C", "C", "C", "Sc", "Sc", "Sc", "Sc", "Sc", "Au", "Au", "Au", "Au", "Au", "Sc", "Sc", "Sc", "Sc", "Sc", "Au", "Au", "Au", "Au", "Au", "Sc", "Sc", "Sc", "Sc", "Sc", "Au", "Au", "Au", "Au", "Au", "Sc", "Sc", "Sc", "Sc", "Sc"], "cartesian_positions_angstrom": [[-2.933, 0.494, -10.671], [-7.375, 1.829, -10.603], [-4.425, 3.247, -10.597], [-6.042, 6.117, -10.566], [-1.279, 4.743, -10.576], [-3.697, 5.491, -8.83], [-2.072, 2.606, -8.788], [-0.919, 6.93, -8.646], [-5.084, 1.042, -8.618], [-6.584, 3.85, -8.516], [-4.996, 6.201, -6.959], [-3.79, 1.85, -6.952], [-6.328, 1.825, -6.944], [-0.054, 2.644, -6.945], [-2.492, 6.173, -6.928], [-5.065, 2.66, -6.929], [-1.28, 1.773, -6.916], [-6.266, 5.372, -6.911], [-7.532, 6.178, -6.887], [-1.245, 5.389, -6.852], [-2.549, 2.662, -6.823], [-3.752, 5.349, -6.81], [-5.032, 0.021, -5.699], [-3.779, 0.873, -5.706], [-2.517, 0.02, -5.692], [-6.297, 0.886, -5.691], [-5.042, 3.573, -5.683], [-1.259, 0.868, -5.681], [-0.016, 3.57, -5.678], [-1.27, 4.422, -5.678], [-6.29, 4.44, -5.67], [-7.544, 0.019, -5.659], [-3.779, 4.429, -5.645], [-2.527, 3.564, -5.645], [-5.042, 2.668, -4.416], [-5.036, 6.233, -4.412], [-2.527, 6.23, -4.413], [-7.56, 2.668, -4.414], [-6.3, 1.78, -4.409], [-3.782, 1.771, -4.421], [-7.56, 6.234, -4.403], [-1.263, 5.343, -4.408], [-1.264, 1.774, -4.406], [-6.298, 5.349, -4.404], [-3.785, 5.335, -4.397], [-2.523, 2.669, -4.392], [0.0, 0.0, -3.147], [-1.259, 4.451, -3.147], [0.0, 3.561, -3.147], [-1.259, 0.89, -3.147], [-5.036, 0.0, -3.147], [-6.294, 4.451, -3.147], [-5.036, 3.561, -3.147], [-6.294, 0.89, -3.147], [-2.518, 0.0, -3.147], [-3.777, 4.451, -3.147], [-2.518, 3.561, -3.147], [-3.777, 0.89, -3.147], [-6.294, 1.78, -1.888], [0.0, 6.231, -1.888], [-6.294, 5.341, -1.888], [0.0, 2.67, -1.888], [-3.777, 1.78, -1.888], [-5.036, 6.231, -1.888], [-3.777, 5.341, -1.888], [-5.036, 2.67, -1.888], [-1.259, 1.78, -1.888], [-2.518, 6.231, -1.888], [-1.259, 5.341, -1.888], [-2.518, 2.67, -1.888], [-5.036, 3.561, -0.629], [-6.294, 0.89, -0.629], [-5.036, 0.0, -0.629], [-6.294, 4.451, -0.629], [-2.518, 3.561, -0.629], [-3.777, 0.89, -0.629], [-2.518, 0.0, -0.629], [-3.777, 4.451, -0.629], [0.0, 3.561, -0.629], [-1.259, 0.89, -0.629], [0.0, 0.0, -0.629], [-1.259, 4.451, -0.629], [-3.777, 5.341, 0.629], [-5.036, 2.67, 0.629], [-3.777, 1.78, 0.629], [-5.036, 6.231, 0.629], [-1.259, 5.341, 0.629], [-2.518, 2.67, 0.629], [-1.259, 1.78, 0.629], [-2.518, 6.231, 0.629], [-6.294, 5.341, 0.629], [-7.553, 2.67, 0.629], [-6.294, 1.78, 0.629], [-7.553, 6.231, 0.629], [-2.518, 0.0, 1.888], [-3.777, 4.451, 1.888], [-2.518, 3.561, 1.888], [-3.777, 0.89, 1.888], [0.0, 0.0, 1.888], [-1.259, 4.451, 1.888], [0.0, 3.561, 1.888], [-1.259, 0.89, 1.888], [-5.036, 0.0, 1.888], [-6.294, 4.451, 1.888], [-5.036, 3.561, 1.888], [-6.294, 0.89, 1.888], [-1.259, 1.78, 3.147], [-2.518, 6.231, 3.147], [-1.259, 5.341, 3.147], [-2.518, 2.67, 3.147], [-6.294, 1.78, 3.147], [-7.553, 6.231, 3.147], [-6.294, 5.341, 3.147], [-7.553, 2.67, 3.147], [-3.777, 1.78, 3.147], [-5.036, 6.231, 3.147], [-3.777, 5.341, 3.147], [-5.036, 2.67, 3.147], [0.003, 0.002, 4.386], [-6.289, 4.451, 4.396], [-2.521, 3.553, 4.408], [-1.256, 4.442, 4.407], [-3.775, 4.454, 4.41], [-6.292, 0.887, 4.416], [-1.253, 0.898, 4.405], [-5.029, -0.001, 4.413], [-2.513, 0.002, 4.414], [-7.546, 3.553, 4.407], [-5.03, 3.551, 4.418], [-3.775, 0.89, 4.408], [-6.291, 5.362, 5.649], [-0.002, 6.223, 5.639], [-2.527, 2.652, 5.67], [-1.257, 5.361, 5.682], [-5.03, 6.224, 5.684], [-3.784, 5.354, 5.683], [-2.506, 6.224, 5.684], [-1.258, 1.8, 5.686], [-7.551, 2.652, 5.694], [-3.774, 1.784, 5.695], [-6.293, 1.791, 5.705], [-5.041, 2.648, 5.704], [-6.316, 4.441, 6.814], [-7.522, 0.01, 6.82], [-1.274, 4.397, 6.859], [-2.546, 3.614, 6.887], [-5.014, 0.009, 6.931], [-0.024, 3.624, 6.926], [-3.81, 4.418, 6.928], [-1.236, 0.898, 6.924], [-3.749, 0.839, 6.946], [-2.465, 0.031, 6.945], [-5.077, 3.592, 6.96], [-6.283, 0.82, 6.955], [-3.49, 5.966, 8.529], [-4.984, 1.65, 8.616], [-1.603, 2.879, 8.653], [-0.424, 0.08, 8.797], [-6.376, 4.323, 8.836], [-1.237, 5.068, 10.578], [-4.03, 3.691, 10.575], [-2.688, 0.856, 10.601], [-5.634, 6.567, 10.6], [-7.132, 2.196, 10.672], [-1.862, 2.943, 12.308], [-0.385, 0.074, 12.294], [-6.404, 4.399, 12.267], [-4.884, 1.568, 12.3], [-3.402, 5.812, 12.291], [-1.115, 5.081, 14.048], [-7.157, 2.244, 14.027], [-5.667, 6.533, 14.032], [-4.16, 3.692, 14.058], [-2.629, 0.818, 14.047], [-1.877, 2.955, 15.842], [-0.369, 0.11, 15.837], [-6.415, 4.387, 15.83], [-4.902, 1.531, 15.834], [-3.388, 5.811, 15.835], [-1.139, 5.101, 17.644], [-7.176, 2.266, 17.619], [-5.659, 6.528, 17.621], [-4.134, 3.655, 17.612], [-2.632, 0.813, 17.642], [-1.886, 2.943, 19.405], [-0.35, 0.146, 19.374], [-6.427, 4.397, 19.361], [-4.888, 1.529, 19.383], [-3.406, 5.772, 19.373]]}, "structure_relaxed_in_r2scan": {"lattice_angstrom": [[0.0, 7.121, 0.0], [-7.553, 0.0, 0.0], [1.932, -2.424, 31.574]], "species": ["Au", "Au", "Au", "Au", "Au", "Sc", "Sc", "Sc", "Sc", "Sc", "C", "C", "C", "C", "C", "C", "C", "C", "C", "C", "C", "C", "C", "C", "C", "C", "C", "C", "C", "C", "C", "C", "C", "C", "C", "C", "C", "C", "C", "C", "C", "C", "C", "C", "C", "C", "C", "C", "C", "C", "C", "C", "C", "C", "C", "C", "C", "C", "C", "C", "C", "C", "C", "C", "C", "C", "C", "C", "C", "C", "C", "C", "C", "C", "C", "C", "C", "C", "C", "C", "C", "C", "C", "C", "C", "C", "C", "C", "C", "C", "C", "C", "C", "C", "C", "C", "C", "C", "C", "C", "C", "C", "C", "C", "C", "C", "C", "C", "C", "C", "C", "C", "C", "C", "C", "C", "C", "C", "C", "C", "C", "C", "C", "C", "C", "C", "C", "C", "C", "C", "C", "C", "C", "C", "C", "C", "C", "C", "C", "C", "C", "C", "C", "C", "C", "C", "C", "C", "C", "C", "C", "C", "C", "C", "Sc", "Sc", "Sc", "Sc", "Sc", "Au", "Au", "Au", "Au", "Au", "Sc", "Sc", "Sc", "Sc", "Sc", "Au", "Au", "Au", "Au", "Au", "Sc", "Sc", "Sc", "Sc", "Sc", "Au", "Au", "Au", "Au", "Au", "Sc", "Sc", "Sc", "Sc", "Sc"], "cartesian_positions_angstrom": [[-3.044, 0.421, -10.647], [-7.462, 1.81, -10.59], [-4.617, 3.181, -10.551], [-6.118, 6.119, -10.598], [-1.321, 4.752, -10.441], [-3.752, 5.384, -8.849], [-2.27, 2.577, -8.851], [-1.016, 7.052, -8.547], [-5.13, 0.911, -8.536], [-6.725, 3.858, -8.579], [-4.99, 6.172, -6.95], [-3.785, 1.861, -6.932], [-6.323, 1.879, -6.942], [-0.046, 2.662, -6.894], [-2.484, 6.15, -6.917], [-5.052, 2.647, -6.85], [-1.284, 1.808, -6.941], [-6.242, 5.326, -6.894], [-7.507, 6.12, -6.916], [-1.23, 5.38, -6.803], [-2.539, 2.667, -6.81], [-3.744, 5.344, -6.792], [-5.018, 0.011, -5.705], [-3.769, 0.882, -5.699], [-2.515, 0.013, -5.695], [-6.288, 0.873, -5.704], [-5.038, 3.579, -5.654], [-1.265, 0.878, -5.701], [-0.008, 3.558, -5.658], [-1.256, 4.412, -5.66], [-6.286, 4.435, -5.658], [-7.546, 0.017, -5.696], [-3.773, 4.431, -5.629], [-2.52, 3.562, -5.632], [-5.034, 2.653, -4.404], [-5.037, 6.235, -4.412], [-2.518, 6.231, -4.408], [-7.556, 2.661, -4.402], [-6.299, 1.775, -4.42], [-3.77, 1.779, -4.412], [-7.55, 6.233, -4.414], [-1.254, 5.35, -4.407], [-1.254, 1.767, -4.414], [-6.294, 5.344, -4.407], [-3.779, 5.346, -4.39], [-2.51, 2.66, -4.387], [0.0, 0.0, -3.147], [-1.259, 4.451, -3.147], [0.0, 3.561, -3.147], [-1.259, 0.89, -3.147], [-5.036, 0.0, -3.147], [-6.294, 4.451, -3.147], [-5.036, 3.561, -3.147], [-6.294, 0.89, -3.147], [-2.518, 0.0, -3.147], [-3.777, 4.451, -3.147], [-2.518, 3.561, -3.147], [-3.777, 0.89, -3.147], [-6.294, 1.78, -1.888], [0.0, 6.231, -1.888], [-6.294, 5.341, -1.888], [0.0, 2.67, -1.888], [-3.777, 1.78, -1.888], [-5.036, 6.231, -1.888], [-3.777, 5.341, -1.888], [-5.036, 2.67, -1.888], [-1.259, 1.78, -1.888], [-2.518, 6.231, -1.888], [-1.259, 5.341, -1.888], [-2.518, 2.67, -1.888], [-5.036, 3.561, -0.629], [-6.294, 0.89, -0.629], [-5.036, 0.0, -0.629], [-6.294, 4.451, -0.629], [-2.518, 3.561, -0.629], [-3.777, 0.89, -0.629], [-2.518, 0.0, -0.629], [-3.777, 4.451, -0.629], [0.0, 3.561, -0.629], [-1.259, 0.89, -0.629], [0.0, 0.0, -0.629], [-1.259, 4.451, -0.629], [-3.777, 5.341, 0.629], [-5.036, 2.67, 0.629], [-3.777, 1.78, 0.629], [-5.036, 6.231, 0.629], [-1.259, 5.341, 0.629], [-2.518, 2.67, 0.629], [-1.259, 1.78, 0.629], [-2.518, 6.231, 0.629], [-6.294, 5.341, 0.629], [-7.553, 2.67, 0.629], [-6.294, 1.78, 0.629], [-7.553, 6.231, 0.629], [-2.518, 0.0, 1.888], [-3.777, 4.451, 1.888], [-2.518, 3.561, 1.888], [-3.777, 0.89, 1.888], [0.0, 0.0, 1.888], [-1.259, 4.451, 1.888], [0.0, 3.561, 1.888], [-1.259, 0.89, 1.888], [-5.036, 0.0, 1.888], [-6.294, 4.451, 1.888], [-5.036, 3.561, 1.888], [-6.294, 0.89, 1.888], [-1.259, 1.78, 3.147], [-2.518, 6.231, 3.147], [-1.259, 5.341, 3.147], [-2.518, 2.67, 3.147], [-6.294, 1.78, 3.147], [-7.553, 6.231, 3.147], [-6.294, 5.341, 3.147], [-7.553, 2.67, 3.147], [-3.777, 1.78, 3.147], [-5.036, 6.231, 3.147], [-3.777, 5.341, 3.147], [-5.036, 2.67, 3.147], [-0.002, 0.007, 4.388], [-6.29, 4.446, 4.39], [-2.524, 3.56, 4.41], [-1.26, 4.435, 4.403], [-3.782, 4.446, 4.406], [-6.296, 0.894, 4.414], [-1.259, 0.9, 4.411], [-5.036, 0.012, 4.409], [-2.513, 0.009, 4.401], [-7.546, 3.555, 4.41], [-5.037, 3.554, 4.41], [-3.772, 0.892, 4.416], [-6.296, 5.362, 5.63], [-0.005, 6.219, 5.63], [-2.52, 2.658, 5.693], [-1.267, 5.368, 5.66], [-5.028, 6.21, 5.66], [-3.781, 5.352, 5.66], [-2.508, 6.23, 5.654], [-1.253, 1.791, 5.694], [-7.553, 2.652, 5.695], [-3.772, 1.793, 5.703], [-6.29, 1.793, 5.702], [-5.04, 2.66, 5.703], [-6.318, 4.443, 6.79], [-7.526, -0.006, 6.81], [-1.283, 4.403, 6.803], [-2.563, 3.672, 6.911], [-5.01, 0.024, 6.855], [-0.028, 3.638, 6.914], [-3.829, 4.458, 6.896], [-1.228, 0.858, 6.934], [-3.738, 0.795, 6.946], [-2.466, 0.004, 6.894], [-5.079, 3.612, 6.953], [-6.284, 0.804, 6.93], [-3.383, 5.945, 8.57], [-4.956, 1.752, 8.537], [-1.517, 2.732, 8.544], [-0.287, 0.079, 8.846], [-6.352, 4.399, 8.85], [-1.238, 5.029, 10.437], [-3.992, 3.668, 10.597], [-2.646, 0.855, 10.589], [-5.497, 6.602, 10.553], [-7.063, 2.238, 10.645], [-1.784, 2.958, 12.25], [-0.339, 0.066, 12.215], [-6.341, 4.426, 12.208], [-4.844, 1.571, 12.281], [-3.33, 5.819, 12.253], [-1.065, 5.093, 14.038], [-7.114, 2.243, 14.002], [-5.619, 6.534, 13.972], [-4.084, 3.693, 13.97], [-2.557, 0.841, 13.983], [-1.852, 2.969, 15.801], [-0.316, 0.119, 15.787], [-6.337, 4.388, 15.773], [-4.839, 1.535, 15.788], [-3.35, 5.824, 15.786], [-1.072, 5.113, 17.569], [-7.124, 2.266, 17.54], [-5.629, 6.518, 17.593], [-4.102, 3.667, 17.605], [-2.568, 0.824, 17.601], [-1.843, 2.932, 19.366], [-0.292, 0.169, 19.358], [-6.398, 4.401, 19.322], [-4.853, 1.54, 19.32], [-3.337, 5.788, 19.293]]}}, {"contact_face": "(100)", "contact_strains_percent": [5.2, -0.8], "area_angstrom2": 35.9, "formula": "C96Au12Sc15", "electron_barrier_eV": 4.33, "hole_barrier_eV": 0.97, "interface_energy_J_per_m2": 3.28, "k_mesh": [6, 4, 1], "largest_force_eV_per_angstrom": 0.188, "relaxation_settled": true, "thickest_mixed_layer_angstrom": 0.0, "contact_atoms": 27, "contact_atoms_over_3.6_angstrom_from_the_semiconductors": 21, "structure_from_the_learned_potential": {"lattice_angstrom": [[-5.035, 0.0, 0.0], [-2.518, -7.121, 0.0], [2.52, 0.927, 30.847]], "species": ["Au", "Au", "Au", "Sc", "Sc", "Sc", "C", "C", "C", "C", "C", "C", "C", "C", "C", "C", "C", "C", "C", "C", "C", "C", "C", "C", "C", "C", "C", "C", "C", "C", "C", "C", "C", "C", "C", "C", "C", "C", "C", "C", "C", "C", "C", "C", "C", "C", "C", "C", "C", "C", "C", "C", "C", "C", "C", "C", "C", "C", "C", "C", "C", "C", "C", "C", "C", "C", "C", "C", "C", "C", "C", "C", "C", "C", "C", "C", "C", "C", "C", "C", "C", "C", "C", "C", "C", "C", "C", "C", "C", "C", "C", "C", "C", "C", "C", "C", "C", "C", "C", "C", "C", "C", "Sc", "Sc", "Sc", "Au", "Au", "Au", "Sc", "Sc", "Sc", "Au", "Au", "Au", "Sc", "Sc", "Sc", "Au", "Au", "Au", "Sc", "Sc", "Sc"], "cartesian_positions_angstrom": [[-2.991, -1.497, -10.594], [-5.798, -3.926, -10.542], [-2.887, -6.248, -10.514], [-5.469, -1.609, -8.796], [-3.278, -3.81, -8.652], [-5.357, -6.316, -8.521], [-3.791, -1.781, -7.0], [-2.512, -0.947, -6.996], [-3.79, -5.296, -6.899], [-1.271, -1.768, -6.879], [-5.032, -4.484, -6.893], [-6.305, -5.284, -6.891], [-5.022, -0.911, -6.878], [-2.525, -4.474, -6.834], [-5.035, -7.121, -5.694], [-3.784, -2.672, -5.685], [-5.042, -3.535, -5.694], [-3.777, -6.257, -5.689], [-2.513, -7.108, -5.681], [-1.264, -2.678, -5.67], [-6.287, -6.242, -5.669], [-2.524, -3.548, -5.646], [-3.77, -1.776, -4.42], [-2.507, -0.893, -4.42], [-5.032, -4.448, -4.421], [-3.773, -5.341, -4.421], [-6.287, -5.336, -4.412], [-5.029, -0.886, -4.411], [-2.513, -4.445, -4.402], [-1.256, -1.78, -4.413], [-5.036, -3.561, -3.147], [-6.294, -6.231, -3.147], [-2.518, -3.561, -3.147], [-3.777, -6.231, -3.147], [-2.518, 0.0, -3.147], [-3.777, -2.67, -3.147], [0.0, 0.0, -3.147], [-1.259, -2.67, -3.147], [-3.777, -1.78, -1.888], [-5.036, -4.451, -1.888], [-1.259, -1.78, -1.888], [-2.518, -4.451, -1.888], [-3.777, -5.341, -1.888], [-2.518, -0.89, -1.888], [-6.294, -5.341, -1.888], [-5.036, -0.89, -1.888], [-2.518, 0.0, -0.629], [-3.777, -2.67, -0.629], [0.0, 0.0, -0.629], [-1.259, -2.67, -0.629], [-2.518, -3.561, -0.629], [-3.777, -6.231, -0.629], [-5.036, -3.561, -0.629], [-6.294, -6.231, -0.629], [-3.777, -5.341, 0.629], [-2.518, -0.89, 0.629], [-6.294, -5.341, 0.629], [-5.036, -0.89, 0.629], [-1.259, -1.78, 0.629], [-2.518, -4.451, 0.629], [-3.777, -1.78, 0.629], [-5.036, -4.451, 0.629], [-2.518, -3.561, 1.888], [-3.777, -6.231, 1.888], [-5.036, -3.561, 1.888], [-6.294, -6.231, 1.888], [0.0, 0.0, 1.888], [-1.259, -2.67, 1.888], [-2.518, 0.0, 1.888], [-3.777, -2.67, 1.888], [-1.259, -1.78, 3.147], [-2.518, -4.451, 3.147], [-3.777, -1.78, 3.147], [-5.036, -4.451, 3.147], [-6.294, -5.341, 3.147], [-5.036, -0.89, 3.147], [-3.777, -5.341, 3.147], [-2.518, -0.89, 3.147], [-5.036, -7.123, 4.397], [-5.036, -3.567, 4.408], [-7.556, -7.122, 4.412], [-1.263, -2.668, 4.406], [-3.775, -6.227, 4.407], [-3.786, -2.67, 4.422], [-2.524, -3.561, 4.422], [-6.294, -6.225, 4.415], [-2.524, -0.899, 5.642], [-1.264, -1.767, 5.663], [-3.774, -5.331, 5.668], [-3.778, -1.773, 5.68], [-5.035, -0.911, 5.686], [-6.298, -5.316, 5.687], [-5.034, -4.457, 5.68], [-2.523, -4.447, 5.698], [-5.038, -7.094, 6.826], [-2.514, -7.083, 6.882], [-5.026, -3.535, 6.875], [-6.306, -6.276, 6.897], [-3.787, -6.281, 6.894], [-1.275, -2.67, 6.885], [-3.792, -2.67, 6.993], [-2.513, -3.5, 6.993], [-2.821, -5.264, 8.527], [-3.241, -0.662, 8.644], [-5.455, -2.852, 8.801], [-5.396, -5.342, 10.511], [-0.748, -0.544, 10.546], [-2.985, -2.97, 10.592], [-5.543, -2.956, 12.115], [-3.134, -0.58, 12.087], [-2.96, -5.339, 12.068], [-3.052, -2.959, 13.778], [-0.677, -0.583, 13.765], [-5.393, -5.333, 13.762], [-5.593, -2.962, 15.422], [-3.082, -0.585, 15.422], [-2.964, -5.332, 15.423], [-3.187, -2.962, 17.081], [-0.552, -0.585, 17.064], [-5.393, -5.338, 17.079], [-5.655, -2.968, 18.75], [-3.034, -0.59, 18.734], [-2.967, -5.328, 18.776]]}, "structure_relaxed_in_r2scan": {"lattice_angstrom": [[-5.035, 0.0, 0.0], [-2.518, -7.121, 0.0], [2.569, 0.708, 30.684]], "species": ["Au", "Au", "Au", "Sc", "Sc", "Sc", "C", "C", "C", "C", "C", "C", "C", "C", "C", "C", "C", "C", "C", "C", "C", "C", "C", "C", "C", "C", "C", "C", "C", "C", "C", "C", "C", "C", "C", "C", "C", "C", "C", "C", "C", "C", "C", "C", "C", "C", "C", "C", "C", "C", "C", "C", "C", "C", "C", "C", "C", "C", "C", "C", "C", "C", "C", "C", "C", "C", "C", "C", "C", "C", "C", "C", "C", "C", "C", "C", "C", "C", "C", "C", "C", "C", "C", "C", "C", "C", "C", "C", "C", "C", "C", "C", "C", "C", "C", "C", "C", "C", "C", "C", "C", "C", "Sc", "Sc", "Sc", "Au", "Au", "Au", "Sc", "Sc", "Sc", "Au", "Au", "Au", "Sc", "Sc", "Sc", "Au", "Au", "Au", "Sc", "Sc", "Sc"], "cartesian_positions_angstrom": [[-3.151, -1.354, -10.652], [-5.8, -3.732, -10.459], [-2.866, -6.065, -10.464], [-5.651, -1.324, -8.817], [-3.303, -3.508, -8.547], [-5.426, -6.254, -8.539], [-3.79, -1.758, -6.976], [-2.505, -0.922, -6.984], [-3.79, -5.271, -6.866], [-1.284, -1.762, -6.865], [-5.029, -4.512, -6.835], [-6.298, -5.279, -6.847], [-5.014, -0.917, -6.868], [-2.515, -4.502, -6.837], [-5.029, -7.12, -5.692], [-3.778, -2.664, -5.686], [-5.039, -3.518, -5.679], [-3.77, -6.264, -5.686], [-2.514, -7.12, -5.68], [-1.265, -2.67, -5.673], [-6.288, -6.252, -5.661], [-2.526, -3.541, -5.657], [-3.778, -1.774, -4.415], [-2.513, -0.894, -4.416], [-5.033, -4.452, -4.411], [-3.779, -5.34, -4.412], [-6.294, -5.337, -4.4], [-5.033, -0.888, -4.402], [-2.523, -4.448, -4.402], [-1.256, -1.778, -4.401], [-5.036, -3.561, -3.147], [-6.294, -6.231, -3.147], [-2.518, -3.561, -3.147], [-3.777, -6.231, -3.147], [-2.518, 0.0, -3.147], [-3.777, -2.67, -3.147], [0.0, 0.0, -3.147], [-1.259, -2.67, -3.147], [-3.777, -1.78, -1.888], [-5.036, -4.451, -1.888], [-1.259, -1.78, -1.888], [-2.518, -4.451, -1.888], [-3.777, -5.341, -1.888], [-2.518, -0.89, -1.888], [-6.294, -5.341, -1.888], [-5.036, -0.89, -1.888], [-2.518, 0.0, -0.629], [-3.777, -2.67, -0.629], [0.0, 0.0, -0.629], [-1.259, -2.67, -0.629], [-2.518, -3.561, -0.629], [-3.777, -6.231, -0.629], [-5.036, -3.561, -0.629], [-6.294, -6.231, -0.629], [-3.777, -5.341, 0.629], [-2.518, -0.89, 0.629], [-6.294, -5.341, 0.629], [-5.036, -0.89, 0.629], [-1.259, -1.78, 0.629], [-2.518, -4.451, 0.629], [-3.777, -1.78, 0.629], [-5.036, -4.451, 0.629], [-2.518, -3.561, 1.888], [-3.777, -6.231, 1.888], [-5.036, -3.561, 1.888], [-6.294, -6.231, 1.888], [0.0, 0.0, 1.888], [-1.259, -2.67, 1.888], [-2.518, 0.0, 1.888], [-3.777, -2.67, 1.888], [-1.259, -1.78, 3.147], [-2.518, -4.451, 3.147], [-3.777, -1.78, 3.147], [-5.036, -4.451, 3.147], [-6.294, -5.341, 3.147], [-5.036, -0.89, 3.147], [-3.777, -5.341, 3.147], [-2.518, -0.89, 3.147], [-5.037, -7.12, 4.398], [-5.035, -3.561, 4.403], [-7.547, -7.114, 4.406], [-1.257, -2.671, 4.403], [-3.772, -6.229, 4.405], [-3.778, -2.674, 4.417], [-2.516, -3.556, 4.414], [-6.291, -6.226, 4.416], [-2.522, -0.908, 5.649], [-1.261, -1.777, 5.668], [-3.772, -5.313, 5.668], [-3.776, -1.785, 5.686], [-5.034, -0.93, 5.674], [-6.294, -5.299, 5.691], [-5.033, -4.448, 5.688], [-2.516, -4.442, 5.695], [-5.031, -7.076, 6.825], [-2.511, -7.053, 6.811], [-5.011, -3.525, 6.874], [-6.305, -6.301, 6.874], [-3.778, -6.295, 6.853], [-1.28, -2.677, 6.867], [-3.786, -2.682, 6.974], [-2.501, -3.515, 6.986], [-2.874, -5.289, 8.528], [-3.247, -0.906, 8.575], [-5.603, -3.062, 8.821], [-5.342, -5.468, 10.462], [-0.745, -0.634, 10.47], [-3.075, -3.038, 10.652], [-5.584, -3.048, 12.061], [-3.148, -0.637, 12.027], [-2.952, -5.429, 12.009], [-3.115, -3.032, 13.738], [-0.727, -0.679, 13.696], [-5.305, -5.386, 13.734], [-5.606, -3.027, 15.346], [-3.11, -0.639, 15.338], [-2.931, -5.406, 15.347], [-3.188, -3.006, 16.973], [-0.644, -0.655, 16.967], [-5.311, -5.384, 16.957], [-5.639, -3.05, 18.668], [-3.086, -0.626, 18.62], [-2.948, -5.359, 18.681]]}}], "notes_on_the_results": {"notes": ["the search could add or remove atoms at the chemical potentials given, as if from a reservoir, and the interface energy includes what that gained; had the two crystals been their only source, with pure elements left over, the same cells would give 3.76 J/m², or less if those elements reacted in turn"]}, "run_times": ["structure search with the learned potential PET-MAD, 3 runs (120 to 189 atoms): 471 to 1,350 s each on 16 vCPUs (AMD EPYC, Intel Xeon).", "r²SCAN relaxation in our DFT code, 2 runs (123 to 189 atoms): 268 to 274 s each on 16 vCPUs (AMD EPYC).", "r²SCAN single point in our DFT code (189 atoms): 509 s on 16 vCPUs (AMD EPYC).", "r²SCAN single point in our DFT code (123 atoms): 90 s on 16 vCPUs (AMD EPYC)."]}